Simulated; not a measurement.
{"formula": "ScVO2(SeO3)2", "space_group": "P2_1/c", "property": "point defect", "of": {"defect": "N on O's site", "site": ["O", "4e", 0.4956, 0.5723, 0.9694]}, "method": {"name": "r²SCAN supercell at one k-point, searched from several starting structures in PBEsol, corrected for its size, and set against HSE06's band edges", "program": "VASP 6.6.1, with our DFT code for the band edges and the permittivity, our DFT code for the search for higher spins, and pydefect 0.10.1 for the correction", "known_error": "Twenty-four acceptors' levels were 0.26 eV from measured ones on average, and mostly too deep; formation energies were 0.5 eV off for Schottky and Frenkel pairs, nearly all in halides, and a like calculation of neutral oxygen vacancies was 0.8 eV off."}, "notes": ["N₂ and O₂ are taken as no richer than at 1000 K and 1 bar, and all else is at 0 K.", "The remaining notes are on the crystal's structure and ground state.", "A real form can lie above another if it is made at high pressure or temperature. DFT can also misrank two forms, as r²SCAN puts rutile above anatase, and hcp Co above bcc.", "In our tests on thirteen oxides of pentavalent V, the gap in r²SCAN was from 13% narrower than the measured one to 30% wider, and more often wider."], "caution": "Some of these results are doubtful; see the notes after them.", "structure": {"cell": {"a": 6.621, "b": 15.919, "c": 6.683, "beta": 92.87}, "sites": [["Sc", "4e", 0.0584, 0.1983, 0.3555], ["V", "4e", 0.3314, 0.0166, 0.3152], ["Se", "4e", 0.0417, 0.1049, 0.851], ["Se", "4e", 0.4338, 0.684, 0.9731], ["O", "4e", 0.0247, 0.1766, 0.0361], ["O", "4e", 0.07, 0.1818, 0.6776], ["O", "4e", 0.1205, 0.0688, 0.3676], ["O", "4e", 0.2088, 0.5809, 0.6926], ["O", "4e", 0.2511, 0.6836, 0.1374], ["O", "4e", 0.37, 0.2177, 0.3828], ["O", "4e", 0.4242, 0.0618, 0.1301], ["O", "4e", 0.4956, 0.5723, 0.9694]], "relaxed_in": "r²SCAN", "starting_structure": "a measured one from the Crystallography Open Database"}, "values": {"host_band_gap_eV": 3.96, "stable_charges": null, "transition_levels": [{"charges": "+2/+1", "above_valence_band_eV": null, "below_conduction_band_eV": null}, {"charges": "+1/0", "above_valence_band_eV": null, "below_conduction_band_eV": null}, {"charges": "0/-1", "above_valence_band_eV": null, "below_conduction_band_eV": null}], "formation_energy_with_fermi_level_at_valence_band_top_eV": {"+3": null, "+2": null, "+1": null, "0": 4.21, "-1": 5.78}, "formation_energy_with_fermi_level_in_mid_gap_eV": 3.8, "growth_for_these_energies": {"favours_the_defect": "most", "chemical_potentials_from_elements_at_0_K_eV": {"N": -1.03, "O": -1.12}, "in_equilibrium_with": ["N₂ gas at 1000 K and 1 bar", "elemental Se", "solid Sc₂(SeO₃)₃ from the Materials Project", "solid ScV₃O₉ from Alexandria"]}, "unpaired_electrons": {"+2": null, "+1": null, "0": 1, "-1": 0}, "capture_of_a_carrier": {"charge_before": 0, "captures": "electron", "zero_phonon_line_eV": 2.39, "relaxation_energy_eV": 0.97, "mean_phonon_energy_meV": 64, "huang_rhys_factor": 15.3, "classical_barrier_to_nonradiative_capture_eV": 0.52, "emission_peak_if_radiative_eV": 1.42, "emission_width_at_300_K_eV": 0.64}}, "ground_state": {"method": "r²SCAN", "program": "our DFT code", "energy_above_hull_meV_per_atom": 7, "magnetic_order": "none"}, "notes_on_the_results": {"notes": ["Charges from +3 to −1 were calculated, in a supercell of 96 atoms whose images lie 9.2 Å apart. There, at one mean-value k-point, away from Γ, VASP relaxed 18 defect structures with PBEsol, and then, with r²SCAN, the best at each charge that the defect held. A relaxation stops, often at its first step in the second functional, once it is predicted to gain under 4 meV more in the first or 8 meV in the second, and that gain is counted. One that runs out of steps may have up to 50 meV left. The size correction (after Kumagai and Oba) uses a static permittivity of 7.0 to 10.4 by axis. Of three sites it is on the one that is lowest at a charge of −1, by 0.93 and 1.06 eV in PBEsol. Its other charges were started only there, and on another site its levels may differ. Of the eight sites that O has, only three were calculated.", "Aligned by the mean electrostatic potential, HSE06's valence-band top lies 0.57 eV below r²SCAN's, and its conduction-band bottom 0.64 eV above r²SCAN's, whose gap is 2.75 eV with the supercell's settings. Unless it is said below, a deep level stays put while those edges move, so its depth changes by that edge's shift.", "At a charge of −1, it has 1 Se at 1.78 Å and 2 V at 1.93 to 1.98 Å, where O had 1 Se at 1.83 Å and 2 V at 2.00 to 2.03 Å. At a charge of 0, with one unpaired electron and 57% of the atoms' spin on one N, it has 1 Se at 1.87 Å and 2 V at 2.01 to 2.07 Å, where O had 1 Se at 1.83 Å and 2 V at 2.00 to 2.03 Å. At a charge of +1, it has 1 O at 1.46 Å, 2 V at 1.96 to 2.04 Å and 1 Se at 1.99 Å, where O had 1 Se at 1.83 Å and 2 V at 2.00 to 2.03 Å, and one O atom has moved 1.6 Å off its site. At a charge of +2, with one unpaired electron and 73% of the atoms' spin on one N and one O, it has 1 O at 1.35 Å and 2 V at 1.94 to 2.01 Å, where O had 1 Se at 1.83 Å and 2 V at 2.00 to 2.03 Å (of which 1 Se is now 3.27 Å away), and lies 1.1 Å off the site, and 2 O atoms have moved 0.6 to 0.8 Å off their sites.", "Where a closed shell's last filled and first empty orbitals lay close in energy and were at least partly localised, our DFT code relaxed it in r²SCAN both without spin and as a triplet. For the charge of +3, where they lay 0.17 eV apart, the triplet was then relaxed in VASP too, and there it lies 0.03 eV lower than the closed shell, and so takes its place. So the spin at +3 is unsure in r²SCAN. No state with opposed spins and no net moment was sought.", "At a charge of 0 the defect can capture an electron from the conduction-band bottom, which frees 2.39 eV. The atoms then move, by 2.2 amu^½ Å in mass-weighted distance, and give 0.97 eV to phonons, so the emission peaks at 1.42 eV. Of that relaxation, 0.27 eV is the correction for the cell's size, mostly for the ions' polarisation beyond it. The motion and its forces are only those within the cell. By the forces that set off that motion, the phonons' mean energy is 64 meV, and so the Huang–Rhys factor is 15. That makes the band 0.58 eV wide at half its height in the cold, and 0.64 eV at 300 K. The two states' parabolas cross 0.52 eV up, which is the classical barrier to capture without light. Any error in HSE06's gap passes into these energies. Stiff modes rule the phonons' mean energy, so the Huang–Rhys factor is a lower bound. The electron is taken from its band's edge, though by this method it first traps itself in this crystal, by 0.82 eV, which would lower the zero-phonon line by as much. In our tests in GaN, this method's emission peaks were 0.15 to 0.9 eV too low.", "At a charge of +3, where it isn't stable, the last carriers may be the band's own, which only so small a cell holds near the defect. By this method, the last hole at a charge of +2 is bound hardly more deeply, if at all, than one that traps itself in the perfect crystal, which gains 0.47 eV with its self-interaction avoided. So it may belong or pass to the host, and that charge may not be stable. Only the nearest neighbours are listed, so longer bonds may be left out. In such a compound of V, HSE06's gap may be too wide as well as too narrow, and the levels' depths err with it. The edges' error also passes into the formation energies of charged states, and of those with a shallow or localised carrier.", "With two or more holes, this defect may have a lower structure than the search found, since the atoms around it can then bond or move in more ways than were tried. So the values that this is likeliest to change aren't given, and the others are for the structures that were found.", "The remaining notes are on the crystal's structure and ground state.", "The crystal lies 7 meV per atom above another structure of this formula, a measured one (COD 4336278) in space group P2_1/c too but with its atoms arranged differently."]}, "run_times": {"this_property": ["Our DFT code, r²SCAN single point (48 atoms, 16 k-points): 14 s on 16 vCPUs (AMD EPYC).", "Our DFT code, HSE06 single point with band energies (48 atoms, 16 k-points, bands at 1 k-point): 7.8 min on 32 vCPUs (AMD EPYC).", "Our DFT code, r²SCAN single point with band energies (48 atoms, 30 k-points, bands at 4 k-points): 20 s on 16 vCPUs (AMD EPYC).", "Our DFT code, r²SCAN DFPT Γ-point phonons, permittivity and Born charges with their ground state (48 atoms, 24 k-points, further k-points of its own for the field's response): 5.2 min on 16 vCPUs (AMD EPYC).", "pydefect, finite-size charge corrections, 23 runs: 2 to 4 s each on 4 vCPUs, summing to 75 s.", "Our DFT code, r²SCAN relaxation of a supercell's atoms, to compare its spins, 2 runs (96 atoms, 1 k-point): 2.9 min (4 steps) and 17 min (spin-polarised, 15 steps) on 4 vCPUs (Intel Xeon).", "Its runs, timed or not, include those on the perfect crystal, and any on an element, but not those behind its hull of competing phases."]}}